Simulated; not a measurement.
{"formula": "NaB15", "space_group": "Imma", "property": "relaxed structure and ground state", "method": {"name": "r²SCAN", "program": "VASP 6.6.1", "in_general": "The crystal is relaxed with density functional theory in VASP, a plane-wave PAW code, using r²SCAN, a meta-GGA functional, with spin. DFT starts from a learned potential's guess (PET-MAD or PET-OMat) where that lies near the starting structure, and from the starting structure too where the guess goes far. A few collinear magnetic orders are tried wherever a moment survives, and the relaxation keeps the starting symmetry unless such an order lowers it. All this is at 0 K, for perfectly ordered crystals, without zero-point energy, spin–orbit coupling, a Hubbard U or long-range dispersion forces. VASP gives the energies, forces and stresses, and our own optimiser moves the atoms and the cell, with the stress corrected for the finite cutoff."}, "structure": {"cell": {"a": 5.833, "b": 10.257, "c": 8.43}, "sites": [["Na", "4e", 0, 0.25, 0.1621], ["B", "4e", 0, 0.25, 0.7559], ["B", "8h", 0, 0.1028, 0.651], ["B", "8h", 0, 0.1453, 0.8968], ["B", "8h", 0, 0.1648, 0.452], ["B", "16j", 0.1606, 0.0468, 0.3343], ["B", "16j", 0.2474, 0.0816, 0.5355]], "relaxed_in": "r²SCAN", "starting_structure": "a calculated one from the Materials Project", "before_relaxation": {"space_group": "Imma", "cell": {"a": 5.837, "b": 10.263, "c": 8.427}, "sites": [["Na", "4e", 0, 0.25, 0.1617], ["B", "4e", 0, 0.25, 0.7557], ["B", "8h", 0, 0.1026, 0.6514], ["B", "8h", 0, 0.1452, 0.8965], ["B", "8h", 0, 0.1648, 0.4522], ["B", "16j", 0.1605, 0.0471, 0.3343], ["B", "16j", 0.2473, 0.0815, 0.5357]]}}, "values": {"volume_Å3_per_atom": 7.88, "density_g_per_cm3": 2.44, "formation_energy_eV_per_atom": -0.081, "cohesive_energy_eV_per_atom": 5.93, "band_gap_eV": 0.0, "magnetic_order": "none"}, "notes_on_the_results": {"notes": ["Relaxed NaB₁₅: space group Imma, 32 atoms in the primitive cell, 7.88 Å³ per atom, 2.44 g/cm³", "Neighbours: Na has 16 B at 2.48 to 2.87 Å [4 more B at 3.19 Å]. B1 has 4 B (2 at 1.60 and 2 at 1.75 Å). B2 has 7 B (6 at 1.75 to 1.80 and 1 at 2.12 Å). B3 has 5 B (3 at 1.60 to 1.71 and 2 at 2.12 to 2.15 Å) and 1 Na at 2.48 Å. B4 has 6 B (1 at 1.75, 1 at 1.79 and 4 at 1.82 Å) and 1 Na at 2.59 Å. B5 has 6 B at 1.76 to 1.87 Å and 2 Na at 2.71 and 2.87 Å. B6 has 6 B at 1.71 to 1.82 Å and 1 Na at 2.82 Å. The shortest Na–Na distance is 3.27 Å.", "Formation energy: −0.081 eV per atom, from bcc Na (space group Im-3m) and α-rhombohedral B (space group R-3m).", "Magnetism: no moments survive from a start with parallel spins.", "Band gap (r²SCAN): none, as the valence and conduction bands overlap, by at least 0.04 eV. The density of states at the Fermi level, averaged over about 0.1 eV, is under 0.02 per eV per atom."]}, "run_times": {"this_calculation": ["The learned potential PET-MAD, first guess at the structure, which DFT may not use (32 atoms): 14 s on 4 vCPUs (Intel Xeon).", "VASP, r²SCAN single point, 2 runs (32 atoms): 4.1 min (75 k-points) and 4.4 min (24 k-points, spin-polarised, light settings) on 4 vCPUs (AMD EPYC).", "The learned potential PET-OMat, finite-difference Hessian to precondition DFT's relaxation (32 atoms): 15 s on 4 vCPUs (Intel Xeon).", "VASP, r²SCAN relaxation (32 atoms, 75 k-points, 3 steps): 4.5 min on 16 vCPUs (AMD EPYC).", "VASP, r²SCAN single point with band energies (32 atoms, 75 k-points, bands at 417 k-points): 15 min on 16 vCPUs (AMD EPYC).", "Together these used 5.7 vCPU-hours."]}}